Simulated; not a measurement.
{"formula": "LiDy2CuO2Se2", "space_group": "P-4m2", "property": "band gap", "method": {"name": "HSE06, without phonons or spin–orbit coupling", "program": "our DFT code", "known_error": "In our tests on 80 compounds of Cu or Ag, HSE06 missed the measured gap by 0.35 eV on average, and was usually too narrow."}, "notes": ["Real 4f levels can lie within the gap, and absorb light below it.", "The remaining notes are on the crystal's structure and ground state.", "Dy is calculated as trivalent, with its 4f electrons held in the core, so their moment and levels are left out. Its PAW file is pslibrary's, regenerated with an added f projector that was set by agreement with VASP."], "structure": {"cell": {"a": 3.881, "c": 8.712}, "sites": [["Li", "1a", 0, 0, 0], ["Dy", "2g", 0, 0.5, 0.3729], ["Cu", "1b", 0.5, 0.5, 0], ["O", "1c", 0.5, 0.5, 0.5], ["O", "1d", 0, 0, 0.5], ["Se", "2g", 0, 0.5, 0.8213]], "relaxed_in": "r²SCAN", "starting_structure": "a calculated one from the Open Quantum Materials Database"}, "values": {"band_gap_eV": 2.94, "gap_type": "direct", "valence_top_at": "Γ", "conduction_bottom_at": "Γ", "least_direct_gap_eV": 2.94}, "ground_state": {"method": "r²SCAN", "program": "our DFT code", "energy_above_hull_meV_per_atom": 9, "band_gap_eV": 2.35, "magnetic_order_without_4f_moments": "none"}, "run_times": {"this_property": ["Our DFT code, HSE06 single point with band energies (8 atoms, 72 k-points, bands at 3 k-points): 64 s on 16 vCPUs (Intel Xeon)."]}}